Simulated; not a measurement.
{"property": "migration barrier of a dopant or an impurity", "host": "YOF", "host_structure": "rhombohedral", "guest": "Hf", "defect": "interstitial Hf", "charge": 2, "unpaired_electrons": 2, "choice_of_charge": "A rough first look in r²SCAN tried the charges +4, +3 and +2. This one was taken as the lowest of those over part of the gap. It needn't be the stable one at a given Fermi level.", "definition": "The highest point of the lowest path that was found on which the guest can travel without end in at least one direction, counted from the defect's lowest form (a form is a relaxed local minimum), at a fixed charge and spin. As for diffusion in equilibrium, the path needn't pass through that form, though a guest that starts there has to get out of it first. The guest may take a host atom's site while that atom stays beside it (within 3.3 Å for the lowest form, unless the path has a lower one, and about 4.7 Å on the way, or 0.3 Å more in the larger cell). It leaves out the energy to form the defect, and any trapping at others.", "method": "Plane-wave PAW DFT in our DFT code, on the host's r²SCAN lattice, with the supercell fixed and all atoms free. Forms were relaxed from many starts and joined by climbing-image elastic bands, in r²SCAN at 420 eV, in 96 sites with one mean-value k-point. The search then went on from its low forms and hops in 288 sites with the Γ point. In all it took 221 relaxations and 141 bands in r²SCAN. r²SCAN's barrier is from single points on the deciding structures, at 520 eV with one mean-value k-point. HSE06's adds to each of those the change from r²SCAN to HSE06 in the 96-site cell, where both relaxed the forms and the bands. HSE06 had no search of its own. The number of unpaired electrons was held, and a path on which it changes could be lower. A charged cell has a uniform background, and no correction, which would nearly cancel in a barrier. There is no zero-point, thermal, spin–orbit or added dispersion term.", "known_errors": "Against measured barriers of interstitials, r²SCAN missed 13 in covalent semiconductors, mostly silicon, by 0.11 eV on average (at worst 0.75 too low); 5 of H, Li and He in TiO₂, SnO₂ and In₂O₃ by 0.42 eV on average (at worst 1.15 too low); and 10 loosely measured ones, most in nitrides, by 0.43 eV on average (at worst 1.15 too low). HSE06 did about as well. None was of a halogen or in HfO₂, ZrO₂ or Al₂O₃, and a measured barrier can include trapping or be along a harder direction. The search can miss a lower form or path. A second one, with other random starts and twice the effort, moved 3 of 97 barriers by over 0.1 eV. VASP, on the same structures, came within 0.02 eV of 18 r²SCAN barriers of closed-shell defects in hosts with a gap, on average, and 0.11 at worst.", "doubts": ["Some of these results are doubtful; see the notes after them."], "migration_barrier_eV": {"r2SCAN": 4.03, "HSE06": 4.03}, "r2SCAN_barrier_is_for_travel": "within the (0 0 1) plane", "directions": {"about": "These are r²SCAN's as relaxed, and those by extent count from form A. Directions and planes are in the conventional cell, and stand for their equivalents, which together may span more dimensions than one path does. All but the lowest had a lighter search, and so are upper bounds.", "r2SCAN_barriers_by_extent_of_travel_eV": {"within the (0 0 1) plane": 4.03, "in all three dimensions": 4.58}}, "path": {"about": "Structures and energies here are r²SCAN's as relaxed, before the final single points, and energies count from form A. A letter stands for all of a form's copies by symmetry, and a hop may be taken either way. Up to five of the lowest forms are listed, with those on the path. Other atoms than those named may lie well off their sites.", "forms": {"A": {"r2SCAN_energy_eV": 0.0, "is": "Hf between the sites. Nearest to the guest are 6 O at 2.26 to 2.27 Å and 2 F at 2.35 Å."}, "B": {"r2SCAN_energy_eV": 0.02, "is": "Hf between the sites. Nearest to the guest are 2 O at 2.21 Å and 6 F at 2.23 Å."}, "C": {"r2SCAN_energy_eV": 1.37, "is": "Hf on a site of Y, with a displaced Y atom 2.8 Å from it. Nearest to the guest are 4 O at 2.02 to 2.22 Å and 3 F at 2.22 to 2.29 Å."}, "D": {"r2SCAN_energy_eV": 4.47, "is": "Hf between the sites, with a displaced F atom 2.2 Å from it. Nearest to the guest are 2 O at 2.04 to 2.08 Å and 4 F at 2.20 to 2.39 Å."}}, "hops": [{"hop": 1, "between": ["A", "A"], "largest_moves": "Hf by 3.8 Å", "r2SCAN_energies_along_it_eV": [0.0, 0.53, 2.28, 3.32, 3.73, 4.03, 3.74, 3.28, 2.27, 0.52, 0.0], "is_the_highest": true, "its_moments_or_occupations_change_on_the_way": true}], "a_sequence_of_hops_that_repeats": [1], "at_the_highest_saddle": "Nearest to the guest are 2 O at 1.94 to 1.95 Å, 2 O at 2.27 to 2.28 Å and 2 F at 2.40 Å."}, "other_spins_with_energies_over_this_lowest_form": [{"unpaired_electrons": 0, "is_a_closed_shell": true, "lowest_form_eV": {"r2SCAN": 0.71, "HSE06": 0.62}, "top_of_its_path_eV": {"r2SCAN": 3.91, "HSE06": 3.93}}], "r2SCAN_as_relaxed_by_sites_in_the_supercell_eV": {"96": 3.97, "288": 4.03, "96, for the larger cell's form and saddle": 3.97}, "structures": {"about": "The cells are the host's r²SCAN ones. The atoms are those within 4.5 Å of the guest, in Å from it, as r²SCAN relaxed them. The saddle needn't lie beside the lowest form.", "space_group": "R-3m (166)", "conventional_cell_ang": [[3.796, 0.0, 0.0], [-1.898, 3.288, 0.0], [0.0, 0.0, 18.905]], "supercell_ang": [[15.185, 0.0, 0.0], [7.593, 13.151, 0.0], [0.0, 0.0, 18.905]], "lowest_form": ["Hf 0.00 0.00 0.00", "O 1.82 1.05 -0.83", "O 1.83 -1.05 0.83", "O 0.00 -2.11 -0.83", "O 0.00 2.11 0.83", "O -1.83 1.05 -0.83", "O -1.83 -1.06 0.83", "F 0.00 0.00 2.35", "F 0.00 0.00 -2.35", "Y 2.07 1.19 1.56", "Y 0.00 2.39 -1.56", "Y -2.07 1.19 1.56", "Y 2.07 -1.20 -1.56", "Y 0.00 -2.39 1.56", "Y -2.07 -1.20 -1.56", "F 1.89 -1.09 -3.85", "F 1.89 1.09 3.85", "F 0.00 2.18 -3.85", "F 0.00 -2.18 3.85", "F -1.89 1.09 3.85", "F -1.89 -1.09 -3.85"], "highest_saddle": ["Hf 0.00 0.00 0.00", "O 0.00 0.42 -1.89", "O 0.00 -1.95 0.04", "O 1.49 1.69 0.35", "O -1.49 1.69 0.35", "F -1.39 -0.41 1.92", "F 1.39 -0.41 1.92", "Y 0.00 1.49 2.09", "Y 0.00 -1.91 -2.32", "Y -1.92 1.69 -2.16", "Y 1.92 1.69 -2.16", "Y -1.92 -2.87 0.77", "Y 1.92 -2.87 0.77", "O -1.92 -2.84 -1.56", "O 1.92 -2.84 -1.56", "F -1.95 -0.64 -3.17", "F 1.95 -0.64 -3.17", "Y -3.74 0.55 0.80", "Y 3.74 0.55 0.80", "F 0.00 0.50 3.96", "O 3.70 0.60 -1.43", "O -3.70 0.60 -1.43", "O -3.72 -1.63 0.28", "O 3.72 -1.63 0.28", "F 0.00 3.60 2.04", "F 0.00 2.79 -3.09", "F 0.00 -3.87 1.86", "Y -1.90 3.97 0.71", "Y 1.90 3.97 0.71"]}, "notes_on_the_results": {"doubts": ["If the spin changes on the way, to 0 unpaired electrons, the barrier in r²SCAN could be as low as 3.91 eV. The crossing between the spins wasn't calculated."]}, "warnings_in_any_run_including_those_set_aside": {"cutoff_below_recommended": "The cutoff of 420 eV is below the recommended 500 eV.", "changed_orbitals": "An atom's p, d or f electrons moved to other orbitals or atoms between two SCF runs.", "lost_moment": "An atom or the cell lost its initial magnetic moment.", "changed_spin": "The magnetic moment of an atom or the cell changed by 1.1 Bohr magnetons between two SCF runs.", "neb_electronic_states": "The barrier may be based on energies from two different electronic states.", "neb_end_point": "The first end point is at least 0.096 eV higher than another geometry on the same side of the energy maximum, so the barrier from this end point is underestimated.", "excitonic_instability": "This calculation may have missed a lower-energy state that has a band gap or unpaired electrons."}, "run_times": ["a first look at one charge, with several r²SCAN relaxations side by side, in our DFT code (97 atoms): 496 s on 16 vCPUs (AMD EPYC).", "a stretch of the search, which is many r²SCAN relaxations and elastic bands, in our DFT code, 10 runs (97 to 289 atoms): 2,592 to 7,022 s each on 16 vCPUs (AMD EPYC).", "r²SCAN single point, in our DFT code, 6 runs (97 atoms): 16 to 29 s each on 16 vCPUs (AMD EPYC).", "a stretch of the search, which is many r²SCAN relaxations and elastic bands, in our DFT code (289 atoms): 4,538 s on 32 vCPUs (AMD EPYC).", "r²SCAN single point, at the higher cutoff and on the finer mesh, in our DFT code, 8 runs (289 atoms): 99 to 280 s each on 16 vCPUs (AMD EPYC).", "relaxations in r²SCAN and then in HSE06, in our DFT code, 5 runs (97 atoms): 147 to 437 s each on 16 vCPUs (AMD EPYC, Intel Xeon).", "elastic bands in r²SCAN and then in HSE06, with their ends' relaxations, in our DFT code, 3 runs (97 atoms): 805 to 4,801 s each on 16 vCPUs (AMD EPYC).", "HSE06 single point, in our DFT code, 2 runs (97 atoms): 105 to 142 s each on 16 vCPUs (AMD EPYC).", "r²SCAN single points that test a closed shell against spin-polarised states, in our DFT code (289 atoms): 557 s on 16 vCPUs (AMD EPYC).", "r²SCAN and HSE06 single points that test a closed shell against spin-polarised states, in our DFT code, 2 runs (97 atoms): 726 to 766 s each on 16 vCPUs (AMD EPYC)."]}